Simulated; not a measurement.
{"material": "amorphous Ti₀.₈Zn₀.₂O₁.₈ on monolayer WS₂", "family": "amorphous insulators on monolayer channels", "design": {"channel": "WS2", "host": "Ti", "guest": "Zn", "share": 0.2, "nitrogen": 0}, "what": "one periodic stack of amorphous Ti₀.₈Zn₀.₂O₁.₈ and monolayer WS₂, with two interfaces", "formula": "Ti36W12Zn9H8O85S24", "method": "A stack is periodic, with one perfect trigonal prismatic sheet of 12 formula units between the two faces of a film of the insulator. The film was melted and quenched alone by the learned potential PET-MAD, with every mass set to 25 u, and four hydrogens on each face, which extra anions balance (two H₂O in an oxide). Restraints kept it within 21 Å, the anions apart, and each hydrogen on an anion near its face. That potential, with D3's dispersion, laid the sheet on the film and set the stack's height. Then r²SCAN+rVV10 relaxed its atoms for up to about eight steps at Γ, and r²SCAN at one other k-point lined up the sheet and the film's middle by the potentials at their atoms. The insulator's edges are medians over 6 cells of the glass alone, which PET-MAD quenched and r²SCAN relaxed. They are from PBE0 with 1/ε∞ of exact exchange, in one snapshot of PET-MAD's zero-point and 300 K vibrations. The sheet is cut from the 2H crystal, as r²SCAN+rVV10 relaxes that. Its edges are the free sheet's in HSE06, each moved as spin–orbit coupling moves r²SCAN's. The code is our DFT code, but for the crystal, the spin–orbit shifts and the glass's ε∞, which are VASP's.", "check_against_measurements": {"summary": "This method failed its check, against 20 barriers for holes by photoemission on MoS₂ and WS₂ of one or more layers. A change of insulator was 1.31 eV off (root mean square), where 0.5 was allowed and predicting no change gives 1.28. The values were 1.0 eV off, and the worst, one each of TiO₂ and ZnO, 2.5 eV. Three changes of channel on silica were 0.95 eV off, against 0.57. Six conduction edges by internal photoemission were from 0.4 eV too low to 1.4 eV too high. These figures are from before hydrogen was tethered to the anions in the melt. The channel's gap, which the barrier for electrons subtracts, is unchecked, as are the density, the permittivity and the bonds.", "properties": {}}, "caveats": ["The barriers rest on the dipoles of the film's faces, which the potential and the assumed amount of hydrogen set, and the standard errors leave that out. The potential feels no long-range field, and nothing keeps a film unpolarised. So a stack's barriers are for the film's middle, between faces whose own can differ by 2 eV. An insulator that is grown on a sheet may meet it quite differently, and its screening of the sheet's gap isn't included.", "A stack has a gap if r²SCAN gives it over 0.3 eV at its one k-point. The others are averaged in, and the mean is unsound if they are the majority.", "By our own rule, a cell is partly crystallised if its cations' strongest Bragg peak is over half a perfect crystal's. Glassy ones have 0.15 to 0.4 of it, and some lie between.", "The hybrid's gaps of these glasses can miss those of real films by about 2 eV either way. Silica's is 9.9 eV against a measured 8.9 (Afanas'ev and Stesmans, 2000).", "The quick quench leaves defects in some films, such as molecules of water, or silicon with under four anions."], "this_stack": {"electron_barrier_ev": 0.352, "hole_barrier_ev": 2.225, "r2scan_gap_at_one_k_point_ev": 1.895}, "mean_of_all_stacks": {"electron_barrier_ev": 0.301, "hole_barrier_ev": 2.275, "percent_with_a_gap": 100.0}, "partly_crystallised": false, "strongest_bragg_peak_of_the_cations": 0.238, "closest_pair_across_without_hydrogen": {"atoms": "S–O", "angstrom": 2.97}, "hydrogens_on_no_anion": 0, "oxygens_with_two_or_more_hydrogens": 1, "quench_ps": 15.3, "structure_from_learned_potential": {"lattice_angstrom": [[10.97, 0.0, 0.0], [-5.485, 9.5, 0.0], [0.0, 0.0, 24.241]], "sites_fractional": [["W", 0.1638, 0.7013, 0.0505], ["S", 0.8299, 0.3678, 0.9864], ["S", 0.8297, 0.3682, 0.1156], ["W", 0.33, 0.0348, 0.0505], ["S", 0.9966, 0.7004, 0.9863], ["S", 0.997, 0.7017, 0.1149], ["W", 0.1623, 0.1995, 0.0511], ["S", 0.8294, 0.8671, 0.9856], ["S", 0.8295, 0.8695, 0.1136], ["W", 0.3297, 0.5349, 0.0511], ["S", 0.9974, 0.202, 0.9862], ["S", 0.9955, 0.2008, 0.1143], ["W", 0.4966, 0.8682, 0.0503], ["S", 0.1636, 0.5342, 0.9864], ["S", 0.1639, 0.5356, 0.1155], ["W", 0.4978, 0.3675, 0.0514], ["S", 0.163, 0.0342, 0.9861], ["S", 0.1624, 0.0335, 0.1153], ["W", 0.663, 0.7006, 0.0504], ["S", 0.3295, 0.3667, 0.9881], ["S", 0.33, 0.3681, 0.1153], ["W", 0.8287, 0.0348, 0.0498], ["S", 0.4958, 0.7003, 0.9863], ["S", 0.4971, 0.7017, 0.1148], ["W", 0.663, 0.2009, 0.051], ["S", 0.3299, 0.8677, 0.9858], ["S", 0.3304, 0.8686, 0.1146], ["W", 0.8299, 0.534, 0.051], ["S", 0.497, 0.2017, 0.9862], ["S", 0.4963, 0.2009, 0.1156], ["W", 0.9966, 0.8679, 0.0504], ["S", 0.6635, 0.5337, 0.9864], ["S", 0.6642, 0.5354, 0.1152], ["W", 0.9964, 0.3683, 0.051], ["S", 0.6623, 0.0354, 0.9859], ["S", 0.6627, 0.0335, 0.1151], ["O", 0.0161, 0.038, 0.377], ["O", 0.9857, 0.7358, 0.3963], ["O", 0.5689, 0.5402, 0.2372], ["Zn", 0.1689, 0.5842, 0.5467], ["O", 0.1236, 0.6396, 0.7658], ["Ti", 0.5743, 0.773, 0.7299], ["Ti", 0.6574, 0.0895, 0.3225], ["O", 0.1276, 0.4153, 0.5052], ["Ti", 0.6374, 0.3721, 0.6837], ["Ti", 0.2052, 0.0313, 0.7883], ["Ti", 0.7798, 0.6106, 0.5672], ["O", 0.0547, 0.5225, 0.2657], ["O", 0.362, 0.1652, 0.8358], ["O", 0.3785, 0.4303, 0.5752], ["O", 0.6489, 0.6555, 0.5804], ["O", 0.0425, 0.9007, 0.7276], ["O", 0.904, 0.8599, 0.6091], ["O", 0.2811, 0.0471, 0.6135], ["Ti", 0.3113, 0.2398, 0.6084], ["Ti", 0.4448, 0.7488, 0.288], ["O", 0.3162, 0.7694, 0.2354], ["Ti", 0.2742, 0.7777, 0.4079], ["O", 0.9272, 0.1507, 0.706], ["O", 0.5412, 0.6978, 0.6627], ["Ti", 0.9553, 0.8445, 0.3457], ["O", 0.3105, 0.1981, 0.3897], ["Ti", 0.4659, 0.1007, 0.5803], ["O", 0.7759, 0.5232, 0.6336], ["O", 0.0222, 0.1096, 0.2342], ["O", 0.5077, 0.5388, 0.4475], ["O", 0.7748, 0.6542, 0.3292], ["O", 0.0775, 0.4631, 0.6809], ["O", 0.2433, 0.6857, 0.3414], ["O", 0.088, 0.1007, 0.7929], ["O", 0.4988, 0.2849, 0.6305], ["O", 0.5925, 0.6768, 0.787], ["O", 0.8068, 0.9995, 0.8017], ["O", 0.7712, 0.8579, 0.7035], ["O", 0.9223, 0.0165, 0.5044], ["O", 0.9798, 0.4545, 0.3702], ["O", 0.8558, 0.3718, 0.4693], ["Zn", 0.1415, 0.7291, 0.2751], ["Ti", 0.6998, 0.5724, 0.7804], ["O", 0.2924, 0.6265, 0.6256], ["O", 0.3199, 0.08, 0.7291], ["Ti", 0.1282, 0.4756, 0.3182], ["O", 0.4146, 0.9461, 0.5355], ["Zn", 0.0501, 0.7552, 0.4699], ["O", 0.1528, 0.9562, 0.4978], ["O", 0.4499, 0.4911, 0.875], ["O", 0.3751, 0.7046, 0.7463], ["O", 0.4275, 0.78, 0.4354], ["Zn", 0.162, 0.9104, 0.6654], ["O", 0.2916, 0.9471, 0.418], ["O", 0.8326, 0.5395, 0.7382], ["Ti", 0.6765, 0.3143, 0.4872], ["Ti", 0.7013, 0.7175, 0.265], ["O", 0.3687, 0.6519, 0.5238], ["Zn", 0.4755, 0.6739, 0.8539], ["Zn", 0.4714, 0.4148, 0.5092], ["O", 0.1304, 0.1328, 0.5688], ["O", 0.9941, 0.5494, 0.5762], ["O", 0.5951, 0.2226, 0.7359], ["O", 0.7787, 0.0703, 0.369], ["Ti", 0.0637, 0.2261, 0.5192], ["O", 0.8395, 0.9001, 0.2997], ["O", 0.3125, 0.5312, 0.2808], ["Ti", 0.0656, 0.2942, 0.6604], ["Ti", 0.7332, 0.1194, 0.6693], ["O", 0.3131, 0.8588, 0.689], ["O", 0.5769, 0.8247, 0.5723], ["Zn", 0.5704, 0.2539, 0.8175], ["Ti", 0.1492, 0.2292, 0.3952], ["O", 0.4881, 0.427, 0.3409], ["O", 0.0591, 0.6924, 0.6735], ["Ti", 0.9249, 0.0062, 0.7506], ["O", 0.623, 0.9819, 0.7295], ["O", 0.3113, 0.6913, 0.8617], ["O", 0.8343, 0.7451, 0.214], ["O", 0.4444, 0.9569, 0.7958], ["Ti", 0.6284, 0.623, 0.3868], ["O", 0.5837, 0.7911, 0.2413], ["Ti", 0.5064, 0.8593, 0.5093], ["Ti", 0.9197, 0.0953, 0.2975], ["O", 0.1413, 0.6423, 0.4589], ["Ti", 0.4416, 0.6235, 0.5912], ["Ti", 0.41, 0.4344, 0.2742], ["O", 0.6822, 0.4506, 0.4065], ["O", 0.6727, 0.9797, 0.473], ["O", 0.7702, 0.0255, 0.6198], ["O", 0.6866, 0.1763, 0.8422], ["O", 0.3083, 0.2635, 0.2446], ["O", 0.1605, 0.8541, 0.8141], ["O", 0.673, 0.464, 0.5208], ["O", 0.2236, 0.2783, 0.6643], ["Ti", 0.9406, 0.5078, 0.6447], ["O", 0.6414, 0.2063, 0.5464], ["Ti", 0.7314, 0.8405, 0.6253], ["O", 0.2052, 0.2247, 0.4711], ["Ti", 0.4559, 0.0293, 0.7195], ["O", 0.603, 0.2238, 0.3301], ["O", 0.5147, 0.1988, 0.4425], ["Zn", 0.3495, 0.5685, 0.4478], ["Ti", 0.228, 0.6638, 0.6938], ["Ti", 0.6449, 0.0175, 0.815], ["O", 0.9798, 0.2159, 0.4419], ["O", 0.8023, 0.308, 0.6598], ["O", 0.0139, 0.2724, 0.5912], ["O", 0.0676, 0.845, 0.2943], ["Ti", 0.3058, 0.1051, 0.4598], ["O", 0.6015, 0.8779, 0.8733], ["O", 0.5441, 0.0656, 0.6456], ["Ti", 0.0247, 0.4121, 0.4396], ["O", 0.0742, 0.2717, 0.3251], ["O", 0.7849, 0.1271, 0.2675], ["O", 0.2041, 0.4345, 0.4002], ["O", 0.7604, 0.808, 0.416], ["O", 0.3946, 0.2058, 0.5297], ["Ti", 0.9944, 0.7146, 0.7571], ["Zn", 0.8651, 0.5421, 0.3706], ["O", 0.4997, 0.9222, 0.3198], ["O", 0.8688, 0.7292, 0.8023], ["O", 0.5745, 0.4653, 0.7205], ["Ti", 0.5257, 0.297, 0.3749], ["Ti", 0.0107, 0.9453, 0.5442], ["O", 0.6334, 0.4475, 0.8347], ["Ti", 0.8138, 0.991, 0.4327], ["Ti", 0.2818, 0.77, 0.8063], ["O", 0.9171, 0.7423, 0.5225], ["O", 0.5504, 0.6882, 0.3383], ["H", 0.2867, 0.701, 0.2061], ["H", 0.0104, 0.1531, 0.2015], ["H", 0.2055, 0.2007, 0.2423], ["H", 0.9258, 0.8264, 0.2217], ["H", 0.5288, 0.471, 0.8624], ["H", 0.4211, 0.4578, 0.9124], ["H", 0.6931, 0.8916, 0.883], ["H", 0.3467, 0.2374, 0.8514]]}, "structure_after_r2scan": {"lattice_angstrom": [[10.97, 0.0, 0.0], [-5.485, 9.5, 0.0], [0.0, 0.0, 24.241]], "sites_fractional": [["W", 0.1513, 0.7246, 0.0468], ["S", 0.8179, 0.3912, 0.9829], ["S", 0.8175, 0.3914, 0.1127], ["W", 0.3178, 0.0583, 0.0473], ["S", 0.9841, 0.7243, 0.9824], ["S", 0.9859, 0.7249, 0.1119], ["W", 0.1495, 0.2226, 0.0484], ["S", 0.8169, 0.8907, 0.9827], ["S", 0.8177, 0.8923, 0.1119], ["W", 0.3167, 0.5579, 0.0482], ["S", 0.9844, 0.2248, 0.9831], ["S", 0.9828, 0.224, 0.1124], ["W", 0.4845, 0.8914, 0.0471], ["S", 0.1506, 0.5569, 0.9828], ["S", 0.1506, 0.559, 0.1126], ["W", 0.4854, 0.3914, 0.0485], ["S", 0.1508, 0.058, 0.9828], ["S", 0.1508, 0.0562, 0.1126], ["W", 0.6509, 0.7241, 0.048], ["S", 0.3161, 0.3895, 0.9851], ["S", 0.3173, 0.391, 0.1131], ["W", 0.8167, 0.0579, 0.0473], ["S", 0.4833, 0.7223, 0.9834], ["S", 0.484, 0.7248, 0.1125], ["W", 0.6511, 0.2247, 0.0478], ["S", 0.3182, 0.892, 0.9821], ["S", 0.3178, 0.8915, 0.1116], ["W", 0.8182, 0.5581, 0.0477], ["S", 0.485, 0.2257, 0.9829], ["S", 0.4843, 0.2241, 0.1128], ["W", 0.9843, 0.8909, 0.0474], ["S", 0.6514, 0.5578, 0.9832], ["S", 0.6523, 0.5582, 0.1126], ["W", 0.9842, 0.3917, 0.0479], ["S", 0.6507, 0.0589, 0.9827], ["S", 0.6502, 0.0573, 0.1124], ["O", 0.0113, 0.0278, 0.3795], ["O", 0.9703, 0.7235, 0.4001], ["O", 0.5681, 0.5297, 0.2384], ["Zn", 0.1757, 0.5586, 0.5583], ["O", 0.1308, 0.6372, 0.7677], ["Ti", 0.582, 0.7722, 0.7312], ["Ti", 0.6524, 0.0755, 0.3241], ["O", 0.137, 0.4131, 0.5041], ["Ti", 0.6424, 0.3701, 0.6854], ["Ti", 0.2183, 0.0334, 0.7918], ["Ti", 0.7839, 0.5992, 0.5669], ["O", 0.0508, 0.5091, 0.2647], ["O", 0.3743, 0.1632, 0.8387], ["O", 0.386, 0.4251, 0.5763], ["O", 0.6578, 0.6496, 0.5836], ["O", 0.0439, 0.8914, 0.7273], ["O", 0.9147, 0.8636, 0.6109], ["O", 0.288, 0.0419, 0.6148], ["Ti", 0.3182, 0.2349, 0.6095], ["Ti", 0.4387, 0.7367, 0.289], ["O", 0.3153, 0.7684, 0.2377], ["Ti", 0.2849, 0.7702, 0.4056], ["O", 0.9359, 0.1443, 0.7057], ["O", 0.5488, 0.6971, 0.664], ["Ti", 0.9485, 0.8326, 0.3478], ["O", 0.3098, 0.1858, 0.3912], ["Ti", 0.4722, 0.0955, 0.5806], ["O", 0.7822, 0.5153, 0.6337], ["O", 0.0147, 0.0991, 0.2332], ["O", 0.5057, 0.5284, 0.4479], ["O", 0.7676, 0.6434, 0.3297], ["O", 0.0835, 0.4575, 0.6847], ["O", 0.242, 0.6733, 0.3396], ["O", 0.0964, 0.0965, 0.7933], ["O", 0.5045, 0.2812, 0.6317], ["O", 0.6019, 0.6768, 0.7884], ["O", 0.8154, 0.9978, 0.8014], ["O", 0.7782, 0.8544, 0.7044], ["O", 0.9285, 0.01, 0.5041], ["O", 0.9784, 0.4448, 0.3694], ["O", 0.8596, 0.3672, 0.4692], ["Zn", 0.1354, 0.7152, 0.2739], ["Ti", 0.7077, 0.5713, 0.7818], ["O", 0.2996, 0.6172, 0.6291], ["O", 0.3247, 0.0777, 0.7308], ["Ti", 0.1258, 0.4631, 0.3168], ["O", 0.4219, 0.9409, 0.5367], ["Zn", 0.057, 0.7485, 0.4703], ["O", 0.1568, 0.9492, 0.4975], ["O", 0.4406, 0.4823, 0.8706], ["O", 0.3838, 0.7024, 0.748], ["O", 0.4312, 0.7668, 0.4372], ["Zn", 0.168, 0.9053, 0.6667], ["O", 0.2937, 0.9349, 0.4183], ["O", 0.8398, 0.5392, 0.7386], ["Ti", 0.6785, 0.3064, 0.4862], ["Ti", 0.6974, 0.7087, 0.2644], ["O", 0.3728, 0.6458, 0.5271], ["Zn", 0.4828, 0.6739, 0.8541], ["Zn", 0.4707, 0.4033, 0.5087], ["O", 0.1367, 0.1281, 0.5689], ["O", 0.9994, 0.5367, 0.5781], ["O", 0.5997, 0.2225, 0.7378], ["O", 0.7794, 0.0663, 0.3702], ["Ti", 0.0711, 0.2217, 0.5182], ["O", 0.8342, 0.8899, 0.3016], ["O", 0.3112, 0.5198, 0.2803], ["Ti", 0.0755, 0.2908, 0.6622], ["Ti", 0.7386, 0.1137, 0.6699], ["O", 0.3188, 0.856, 0.6935], ["O", 0.5861, 0.8175, 0.572], ["Zn", 0.5829, 0.2544, 0.8191], ["Ti", 0.1457, 0.2213, 0.3957], ["O", 0.4845, 0.4161, 0.3413], ["O", 0.0698, 0.6866, 0.6738], ["Ti", 0.9337, 0.0022, 0.7508], ["O", 0.6301, 0.9801, 0.7306], ["O", 0.319, 0.6924, 0.8627], ["O", 0.8306, 0.7451, 0.2128], ["O", 0.4553, 0.9577, 0.7974], ["Ti", 0.6239, 0.615, 0.3866], ["O", 0.5771, 0.7798, 0.242], ["Ti", 0.5112, 0.8518, 0.5097], ["Ti", 0.9139, 0.0833, 0.2975], ["O", 0.1427, 0.6331, 0.4525], ["Ti", 0.4538, 0.62, 0.5925], ["Ti", 0.4073, 0.4222, 0.2741], ["O", 0.6801, 0.4366, 0.4069], ["O", 0.6765, 0.9756, 0.4745], ["O", 0.7758, 0.0221, 0.6195], ["O", 0.7011, 0.1784, 0.8419], ["O", 0.3043, 0.2503, 0.245], ["O", 0.169, 0.8537, 0.8153], ["O", 0.6744, 0.4565, 0.5198], ["O", 0.2313, 0.2716, 0.666], ["Ti", 0.9463, 0.5011, 0.6467], ["O", 0.6471, 0.203, 0.5468], ["Ti", 0.7408, 0.8376, 0.6262], ["O", 0.2111, 0.2236, 0.4718], ["Ti", 0.4619, 0.0274, 0.7208], ["O", 0.6005, 0.2118, 0.3298], ["O", 0.5171, 0.1858, 0.442], ["Zn", 0.3439, 0.5536, 0.4518], ["Ti", 0.2324, 0.6571, 0.6965], ["Ti", 0.6556, 0.0176, 0.8159], ["O", 0.9844, 0.2115, 0.4425], ["O", 0.8096, 0.302, 0.6624], ["O", 0.0299, 0.276, 0.5924], ["O", 0.0587, 0.8267, 0.2967], ["Ti", 0.3108, 0.0954, 0.4592], ["O", 0.61, 0.8763, 0.8734], ["O", 0.5495, 0.0621, 0.6471], ["Ti", 0.0303, 0.4151, 0.4394], ["O", 0.0713, 0.2592, 0.3253], ["O", 0.7752, 0.1089, 0.2678], ["O", 0.2037, 0.4253, 0.3991], ["O", 0.7562, 0.8016, 0.4158], ["O", 0.3991, 0.1981, 0.5299], ["Ti", 0.0013, 0.7127, 0.7592], ["Zn", 0.863, 0.5322, 0.3715], ["O", 0.4951, 0.907, 0.326], ["O", 0.8775, 0.7258, 0.8054], ["O", 0.5822, 0.4669, 0.7211], ["Ti", 0.5246, 0.2862, 0.3747], ["Ti", 0.0182, 0.9417, 0.5451], ["O", 0.6398, 0.4464, 0.8356], ["Ti", 0.8176, 0.9853, 0.4332], ["Ti", 0.2909, 0.7713, 0.8073], ["O", 0.9281, 0.7355, 0.5265], ["O", 0.5425, 0.6775, 0.3398], ["H", 0.3131, 0.7422, 0.1997], ["H", 0.0009, 0.1456, 0.2019], ["H", 0.2017, 0.1895, 0.2408], ["H", 0.9223, 0.8262, 0.2203], ["H", 0.5219, 0.4656, 0.8617], ["H", 0.4022, 0.4455, 0.907], ["H", 0.6991, 0.8901, 0.8872], ["H", 0.3582, 0.2332, 0.856]]}, "definitions": "The barrier for holes is the channel's valence edge less the insulator's, and that for electrons is the insulator's conduction edge less the channel's. By our own rule, the glass's valence edge passes over one filled level for every 20 anions, which in oxides usually puts it 0.2 to 0.7 eV under the highest, and with nitrogen can put it further. Its conduction edge passes over up to as many empty levels that are spread over fewer than ten atoms.", "run_times": ["r²SCAN and HSE06 on the channel in our DFT code, 2 runs (3 to 12 atoms): 22 to 28 s each on 16 vCPUs (AMD EPYC, Intel Xeon).", "melt, quench and vibrations of the glass with PET-MAD, 6 runs (112 atoms): 2,624 to 3,456 s each on 4 vCPUs (AMD EPYC).", "r²SCAN relaxation of the glass in our DFT code, 6 runs (112 atoms): 181 to 658 s each on 16 vCPUs (AMD EPYC, Intel Xeon).", "levels of the glass in our DFT code, once with HSE06 and twice with dielectric-dependent PBE0, 6 runs (112 atoms): 344 to 886 s each on 16 vCPUs (AMD EPYC, Intel Xeon).", "melt and quench of the film with PET-MAD, 16 runs (138 atoms): 922 to 3,727 s each on 4 vCPUs (AMD EPYC, Intel Xeon).", "relaxation of the sheet on the film with PET-MAD and D3, 16 runs (174 atoms): 472 to 1,337 s each on 4 vCPUs (AMD EPYC).", "r²SCAN+rVV10 relaxation of the stack in our DFT code, 15 runs (174 atoms): 68 to 162 s each on 16 vCPUs (AMD EPYC, Intel Xeon).", "r²SCAN+rVV10 relaxation of the stack in our DFT code, with no result as it stopped with an error, 2 runs: 133 to 184 s each on 16 vCPUs (AMD EPYC)."]}